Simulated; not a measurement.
{"formula": "Fe3RhPt2", "space_group": "P4/mmm", "property": "Bader charges", "method": {"name": "r²SCAN, with Bader's analysis of the density", "program": "our DFT code", "known_error": "In our tests on over 100 crystals, our DFT code's and VASP's mean charges of an element differed by 0.01 e in the median, and by about 0.3 e at most, in perchlorates, where our DFT code's match a calculation with all the electrons."}, "notes": ["Sites are numbered by element in the order of the structure's list, and are given only where an element's atoms differ by 0.05 e or more.", "A Bader charge is not an oxidation state: in a salt it's usually smaller, and in an alloy it also counts how the atoms share the space.", "Our own script averages the atoms' charges, and gives any maximum of the density on a bond between two like atoms of a non-metal or metalloid to those atoms.", "Electrons between the atoms, as in an electride, count as an atom's unless the density has a maximum there.", "The values leave out spin–orbit coupling.", "The remaining notes are on the crystal's structure and ground state.", "r²SCAN puts the magnetic metals Cr, Fe and Co too low in energy beside many of their compounds, so one that has been made can seem unstable, most of all where that element is among its competing phases.", "r²SCAN can give a metal moments that are too large, or that the real one lacks, and can choose the wrong order."], "values": {"mean_charges_e": {"Fe": 0.76, "Rh": -0.66, "Pt": -0.81}, "charges_of_unlike_sites_e": {"Fe1": 0.84, "Fe2": 0.72}, "mean_basin_volumes_Å3": {"Fe": 10.0, "Rh": 16.0, "Pt": 17.9}}, "structure": {"cell": {"a": 2.78, "c": 10.607}, "sites": [["Fe", "1a", 0, 0, 0], ["Fe", "2g", 0, 0, 0.341], ["Rh", "1d", 0.5, 0.5, 0.5], ["Pt", "2h", 0.5, 0.5, 0.1689]], "relaxed_in": "r²SCAN", "starting_structure": "a calculated one from the Alexandria database"}, "ground_state": {"method": "r²SCAN", "program": "our DFT code", "energy_above_hull_meV_per_atom": 31, "magnetic_order": "antiferromagnetic"}, "notes_on_the_results": {"notes": ["The remaining notes are on the crystal's structure and ground state.", "Against the structure on which the magnetic orders were first compared, the lowest one's relaxation shifts atoms by up to 0.05 Å."]}, "run_times": {"this_property": ["Our DFT code, r²SCAN single point with Bader charges (12 atoms, 675 k-points, spin-polarised): 22 s on 16 vCPUs (AMD EPYC)."]}}